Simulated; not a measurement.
{"formula": "Ti2Mn2CoIrSi2", "space_group": "P-4m2", "property": "Mössbauer parameters", "of": {"nucleus": "193Ir"}, "method": {"name": "r²SCAN", "program": "dft", "known_error": "These runs use's own PAW data, which differ from the ground state's."}, "notes": ["Spin–orbit coupling is left out, which can move the gradients at and beside Ir. In our tests it moved some heavy elements' by next to nothing, and Bi's in Bi₂Se₃ by over half.", "The remaining notes are on the crystal's structure and ground state.", "r²SCAN puts the magnetic metals Cr, Fe and Co too low in energy beside many of their compounds, so one that has been made can seem unstable, most of all where that element is among its competing phases.", "In an intermetallic compound, boride, carbide or silicide of a transition metal, the gap in r²SCAN can be too wide as well as too narrow."], "structure": {"cell": {"a": 4.088, "c": 5.794}, "sites": [["Ti", "2g", 0, 0.5, 0.2406], ["Mn", "1a", 0, 0, 0], ["Mn", "1c", 0.5, 0.5, 0.5], ["Co", "1b", 0.5, 0.5, 0], ["Ir", "1d", 0, 0, 0.5], ["Si", "2g", 0, 0.5, 0.7555]], "relaxed_in": "r²SCAN", "starting_structure": "a calculated one from the Open Quantum Materials Database"}, "values": {"sites": {"Ir": {"isomer_shift_mm_per_s": 0.62, "quadrupole_splitting_mm_per_s": 0.28, "Vzz_1e21_V_per_m2": 1.81, "asymmetry": 0, "Vzz_axis": "along c"}}}, "ground_state": {"method": "r²SCAN", "program": "dft", "energy_above_hull_meV_per_atom": 94, "magnetic_order": "none"}, "notes_on_the_results": {"notes": ["The parameters are for atoms at rest. Velocities are for the γ ray of 73 keV. The splitting has the sign of eQVzz, for the ground level's tabulated quadrupole moment Q of +751 mb (Stone, IAEA, INDC(NDS)-0833, 2021).", "By Löwdin's projections in the DFT code, Ir's d orbitals hold 8.03 electrons, and dxy + dx²−y² − (dxz + dyz)/2 − dz² is +0.01, with z along the axis of Vzz. These counts move charge from anions to cations, so they compare only between sites with like neighbours, and to about 0.03 electron. A positive imbalance makes Vzz more positive, but uneven p orbitals, which aren't counted, often outweigh it.", "The isomer shift is against Ir metal, from the density at the nucleus by a straight line that is fitted to the measured shifts of 7 sites. So few sites make the known error itself unsure, and five of them are complex ions, which we calculated in salts of our own choice."]}, "run_times": {"this_property": ["r²SCAN single point with electric field gradients (8 atoms, 392 k-points): 17 s on 4 vCPUs (Intel Xeon).", "r²SCAN single point (8 atoms, 392 k-points): 20 s on 4 vCPUs (AMD EPYC).", "Together these used 2.5 vCPU-minutes."]}}